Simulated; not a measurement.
{"fragment": "CHCH2NH2", "formula": "C2H5N", "face": "CoSi₂(110)", "about": "Part of a network of reactions for the thermal atomic layer deposition of CoSi2 on itself. The slab was cut from the crystal at rev-vdW-DF2's lattice (a = 5.349 Å), and is 7.6 Å thick, with its lowest 60% of atoms held and Co and Si outermost. In rev-vdW-DF2 its surface energy is 16% above that of the lowest face that was tried, (111), at chemical potentials midway between those of the film's equilibria with its two neighbouring solids. In rev-vdW-DF2's tests of this slab with Cl, CO and an adatom, a finer k-mesh than the energies' moved an energy of adsorption by up to 0.03 eV (1.8%), a wider cell (where the site was the same) by 0.02 eV (1.3%), and more held layers by 0.03 eV (1.8%), where the percentages are of those energies' mean size.", "method": "Plane-wave PAW DFT. rev-vdW-DF2 made the structures and vibrations, from starts that learned potentials proposed, and r²SCAN+rVV10, optB88-vdW and RPBE are single points on those structures. optB88-vdW is close kin to rev-vdW-DF2, so their agreement shows little, and RPBE has no dispersion, so it binds large fragments too weakly. A star marks what is adsorbed. Each fragment is alone in its cell on a clean face, where a film that grows is crowded and rough. Energies are electronic, with no zero-point energy unless they say so. The slab is Co30Si60, with its lowest 54 atoms held, in a cell of 1.21 nm² by 25 Å, with a dipole correction. Its k-mesh is 2×2 shifted for structures and 3×3 shifted for energies, which are extrapolated from a Gaussian smearing of 0.2 eV. Each energy had a search for lower electronic states. rev-vdW-DF2's also tested for a magnet, and the other methods have spin only where it found one. Free molecules and solids were relaxed in rev-vdW-DF2 too, in cells and meshes of their own, and each method has one cutoff for them and the slab. Atoms count as bonded within 1.22 times the sum of their covalent radii plus 0.1 Å, and hollows of different stacking aren't told apart. Wavenumbers are with the slab held still, so by the reduced mass the stretch of a bond to one of its atoms is too low, by up to about half where that atom is much the lighter.", "search": "The learned potential PET-MAD relaxed 112 starts, which were made by docking it at random sites. It then tried 64 changes to the lowest. Another learned potential relaxed 144 more starts. DFT relaxed 3 of the proposed structures.", "known_errors": ["Against 9 binding energies of H, O and small molecules on Ru, Rh and Ir, derived from measurements, the mean absolute error was 0.33 eV (29% of the mean size) in rev-vdW-DF2, 0.49 (43%) in r²SCAN+rVV10, 0.33 (29%) in optB88-vdW and 0.29 (25%) in RPBE. In rev-vdW-DF2, all of them were too strong. RPBE's error is mostly that of NH₃ and two alkanes, which it binds too weakly or not at all. In rev-vdW-DF2, 7 differences between them of over 0.2 eV (0.61 on average) were 25% off, and 100% had the right sign. So rev-vdW-DF2 missed our pass mark (0.2 eV and 25%, with differences under 50% off and 85% right in sign). Trends between faces are barely tested. No measured case had a halogen, a precursor or a large ligand, or was on Mo or a compound.", "A random 75 early fragments were searched again, about three times as hard and from another seed. In rev-vdW-DF2 that found a state over 0.1 eV lower (3% of a mean formation energy) in 6 of them, by at most 0.8 eV. The larger ones among them had had about 50 to 65 starts on PET-MAD, where later ones have 112."], "first_starts_that_became_something_else_on_PET-MAD": {"CH2CHNH2*": 2, "CHCHNH2* + H*": 1}, "formation_energy_eV": {"reaction": "2 CH4(g) + NH3(g) → CHCH2NH2* + 3 H2(g)", "rev-vdW-DF2": 0.99, "r²SCAN+rVV10": 1.05, "optB88-vdW": 0.98, "RPBE": 2.13, "range": "1.15 eV, 89% of their mean size (0.07 eV without RPBE)", "signs": "agree"}, "in_rev-vdW-DF2": {"bonded": "C to 2 Si; N to 1 Co", "bonds_to_the_slab_Å": {"C1–Si(s)": [1.92, 1.96], "N6–Co(s)": [2.08]}, "own_bonds_Å": {"C1–H2": 1.1, "C1–C3": 1.52, "C3–H4": 1.1, "C3–H5": 1.1, "C3–N6": 1.51, "N6–H7": 1.03, "N6–H8": 1.03}, "bader_charge_e": -1.1, "bader_charges_e": {"C1": -1.22, "H2": 0.03, "C3": 0.29, "H4": 0.02, "H5": 0.01, "N6": -0.96, "H7": 0.36, "H8": 0.37}, "work_function_eV": {"clean": 5.09, "with_it": 4.24}, "d_band_centre_of_the_bonded_atoms_when_clean_eV": -1.17, "largest_move_of_a_slab_atom_Å": 0.17, "wavenumbers_cm-1": "137 196 222 310 379 492 547 651 843 888 897 987 1037 1127 1203 1262 1337 1435 1574 2911 2952 2972 3318 3391", "poses_and_their_eV_above_it_on_the_structures_mesh": [["C to 2 Si; N to 1 Co", 0.0], ["C to 1 Co and 1 Si; N to 1 Co", 0.42]], "structure_Å": "C1 0.00 0.00 1.36; H2 0.29 -0.90 1.92; C3 -0.09 1.24 2.24; H4 -0.93 1.88 1.93; H5 -0.24 0.97 3.30; N6 1.15 2.09 2.10; H7 1.94 1.61 2.53; H8 1.02 2.96 2.63; Si(s) -1.38 -0.50 0.06; Si(s) 1.21 0.29 -0.11; Co(s) 1.70 2.59 0.15"}, "run_times": ["a search for a fragment's poses with the learned potential PET-MAD (98 atoms): 643 s on 16 vCPUs (Intel Xeon).", "relaxations with a learned potential, and not DFT (98 atoms): 20 s on one shared H100.", "rev-vdW-DF2 relaxation of a slab, 4 runs (90 to 98 atoms): 25 to 304 s each on 16 vCPUs (AMD EPYC, Intel Xeon).", "rev-vdW-DF2 single point on a slab, with a search for lower electronic states, 3 runs (90 to 98 atoms): 59 to 470 s each on 16 vCPUs (AMD EPYC, Intel Xeon).", "r²SCAN+rVV10 single point on a slab, with a search for lower electronic states, 2 runs (90 to 98 atoms): 121 to 132 s each on 16 vCPUs (AMD EPYC).", "optB88-vdW single point on a slab, with a search for lower electronic states, 2 runs (90 to 98 atoms): 104 to 154 s each on 16 vCPUs (Intel Xeon).", "RPBE single point on a slab, with a search for lower electronic states, 2 runs (90 to 98 atoms): 38 to 58 s each on 16 vCPUs (AMD EPYC).", "rev-vdW-DF2 force constants of an adsorbate by finite differences in the DFT code, 2 runs (98 atoms): 443 to 466 s each on 16 vCPUs (AMD EPYC)."]}